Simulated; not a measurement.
{"reaction": "Ni(EtCp)2 → Ni(EtCp) + EtCp", "what": "Loss of EtCp from bis(ethylcyclopentadienyl)nickel as a radical, in the gas", "ligands": {"EtCp": "ethylcyclopentadienyl"}, "about": "Each species is calculated as one uncharged molecule in vacuum, in its lowest form found, whatever its form in a real solid, liquid or vapour. Molecules are chosen to fill series, and some have never been made.", "series": ["Loss of EtCp from M(EtCp)2 as a radical, in the gas", "Loss of X from NiX2 as a radical, in the gas"], "method": {"program": "The DFT code, in Gaussian basis sets, with all electrons and scalar relativity (X2C).", "structures": "Shapes, conformers and spins were searched with the learned potential OrbMol-v2. The lowest few of each spin were then relaxed in PBE0-D3(BJ), which also gave the harmonic vibrations. That used x2c-TZVPPall on C and H, and the energies' basis on other atoms.", "energies": "Single points on those structures, each with a search for lower electronic states, in x2c-TZVPPall (quadruple zeta from K on) with added diffuse functions, and with no counterpoise correction. Open shells are unrestricted, and so is a singlet where that lowers it. Each species has the spin that is lowest in ωB97M-V, which is the main method. ωB97M(2) is a double hybrid. Its second-order term can fail badly for a partly filled d shell, above all in the first row.", "thermal_terms": "An ideal gas at 1 bar, of rigid rotors with PBE0-D3(BJ)'s unscaled harmonic vibrations. The entropy of modes under about 100 cm⁻¹ is damped by Grimme's formula. Only one conformer counts, so entropies and free energies of floppy molecules are rough. All the methods share these terms, and the spin–orbit shift.", "charges_and_bond_orders": "Intrinsic charges and spin populations come from the DFT code's own form of intrinsic atomic orbitals, and bond orders are Wiberg–Mayer indices in similar orbitals.", "spin_orbit_coupling": "Only degenerate radicals' first-order lowering is counted, from their PBE0 orbitals, or for a free atom from the DFT code's built-in PBE atom."}, "check_against_measurements": "This reaction counts as unchecked, as the check had too few cases like it. On 30 measured transition metals' bond enthalpies (nearly all to F, Cl or methyl, and none of them to Zr or Hf), ωB97M-V is off by a mean of 18 kJ/mol (4.8%), and passes the marks that were set beforehand.", "check_of_the_search": "Of 139 random reactions that were searched again, with 2.5 times the effort and other random starts, 0 of 263 species and 2 of 32 saddles came out over 4 kJ/mol lower. The largest fall in a barrier was 41 kJ/mol (13%). The reaction enthalpies moved by a mean of 0.1 kJ/mol (0.04%). That leaves out 1 whose repeat hadn't ended.", "products_less_reactants": {"enthalpy_at_298_K_kJ_per_mol": {"ωB97M-V": 336.5, "PBE0-D3(BJ)": 342.6, "r²SCAN-D4": 370.1, "ωB97M(2)": 369.3}, "agreement": "The 4 values agree on its sign. They span 34 kJ/mol, or 10% of ωB97M-V's.", "its_parts_kJ_per_mol": {"ωB97M-V electronic energy": 349.2, "spin–orbit shift": 0.0, "PBE0-D3(BJ) zero-point energy": -14.0, "heating to 298 K": 1.3}, "PBE0-D3(BJ)_entropy_at_298_K_J_per_mol_K": 205, "ωB97M-V_Gibbs_energy_at_1_bar_kJ_per_mol": {"298 K": 275, "500 K": 232, "700 K": 190}, "D3(BJ)_dispersion's_part_of_PBE0's_value_kJ_per_mol": 23.3}, "the_broken_bond_in_PBE0-D3(BJ)": {"ligand": "EtCp", "binds": "by 5 of its 5 possible donor atoms", "distances_Å": {"Ni–C": [2.176, 2.177, 2.18, 2.181, 2.189]}, "sum_of_those_bonds'_orders": 0.89, "ligand's_intrinsic_charge_e": -0.58, "ligand's_Bader_charge_e": -0.42, "electronic_energy_to_part_the_unrelaxed_fragments_kJ_per_mol": 384, "their_relaxation_afterwards_kJ_per_mol": {"the rest": -7, "the ligand": -20}}, "repeat_with_ωB97M-V's_structures": {"reaction": {"enthalpy_at_298_K_kJ_per_mol": {"ωB97M-V": 335.7, "PBE0-D3(BJ)": 342.0, "r²SCAN-D4": 368.0, "ωB97M(2)": 365.8}, "change_from_the_first_kJ_per_mol": {"ωB97M-V electronic energy": 0.1, "zero-point energy": -1.4}}}, "ceilings_on_the_rate": {"method": "A rough ceiling, as no path was searched: the equilibrium constant, times the rate at which the two products would rejoin if every collision of hard spheres 5 Å across did so, and at most kT/h. A barrier to rejoining, a change of spin or the need to line up makes the real rate lower, perhaps by powers of ten. It's the forward rate alone, in the high-pressure limit, so a small molecule at a reactor's pressure can be far slower, and a surface far faster. The rates aren't checked against measurements, and an error of 10 kJ/mol changes one 8-fold at 300 °C. The methods share their entropies, whose error can be tenfold too, and isn't in the spread.", "200 °C": {"log10_of_the_rate_per_s": {"ωB97M-V": -16.6, "PBE0-D3(BJ)": -17.2, "r²SCAN-D4": -20.3, "ωB97M(2)": -20.2}, "spread_across_methods_in_powers_of_ten": 3.7, "in_ωB97M-V": {"set_by": "the products' parting", "ΔH_kJ_per_mol": 335, "log10_of_the_prefactor_of_exp(−ΔH/RT)_per_s": 20.4}}, "300 °C": {"log10_of_the_rate_per_s": {"ωB97M-V": -10.1, "PBE0-D3(BJ)": -10.6, "r²SCAN-D4": -13.1, "ωB97M(2)": -13.1}, "spread_across_methods_in_powers_of_ten": 3.1, "in_ωB97M-V": {"set_by": "the products' parting", "ΔH_kJ_per_mol": 334, "log10_of_the_prefactor_of_exp(−ΔH/RT)_per_s": 20.4}}, "400 °C": {"log10_of_the_rate_per_s": {"ωB97M-V": -5.5, "PBE0-D3(BJ)": -6.0, "r²SCAN-D4": -8.1, "ωB97M(2)": -8.1}, "spread_across_methods_in_powers_of_ten": 2.6, "in_ωB97M-V": {"set_by": "the products' parting", "ΔH_kJ_per_mol": 333, "log10_of_the_prefactor_of_exp(−ΔH/RT)_per_s": 20.3}}}, "species": [{"species": "Ni(EtCp)2", "name": "bis(ethylcyclopentadienyl)nickel", "formula": "C14H18Ni", "spin": "triplet", "⟨S²⟩_in_ωB97M-V": 2.011, "spins_tried": ["singlet", "triplet"], "electronic_energies_of_other_low_spins_over_this_one_kJ_per_mol": {"broken-symmetry singlet (a mixture of spins, with ⟨S²⟩ = 1.01 in ωB97M-V)": {"ωB97M-V": 42.2, "PBE0-D3(BJ)": 38.6, "r²SCAN-D4": 32.8, "ωB97M(2)": 23.2}}, "starts_relaxed": {"by the learned potential": 98, "by DFT, until clearly higher": 4}, "in_PBE0-D3(BJ)": {"bonds_to_the_centre": [{"ligand": "EtCp", "count": 2, "binds": "by 5 of its 5 possible donor atoms", "distances_Å": {"Ni–C": [2.176, 2.177, 2.18, 2.181, 2.189]}, "sum_of_those_bonds'_orders": 0.89, "ligand's_intrinsic_charge_e": -0.58}], "angles_degrees": {"EtCp–Ni–EtCp": [179]}, "centre's_charge_e": {"intrinsic": 1.15, "Bader": 0.84}, "centre's_intrinsic_spin_population": 1.31, "dipole_moment_D": 0.51, "highest_filled_level_eV": -5.02, "orbital_gap_eV": 4.19, "zero_point_energy_kJ_per_mol": 735.7, "entropy_at_298_K_J_per_mol_K": 525, "strongest_harmonic_infrared_bands_[cm⁻¹,km/mol]": [[786, 96], [801, 74], [3028, 60], [3052, 45], [3127, 114]], "atoms_Å": "Ni 0.000 0.000 0.000; C 0.146 1.900 1.051; C 1.438 1.544 0.581; C 2.647 1.324 1.432; C 3.689 0.407 0.813; C 1.361 1.480 -0.835; C 0.038 1.799 -1.231; C -0.714 2.060 -0.063; H -0.132 2.020 2.088; H 2.331 0.922 2.399; H 3.107 2.294 1.650; H 4.084 0.822 -0.116; H 3.262 -0.571 0.584; H 4.531 0.261 1.491; H 2.169 1.215 -1.499; H -0.333 1.815 -2.244; H -1.763 2.311 -0.025; C -1.613 -1.451 0.119; C -0.801 -1.593 1.275; C -1.258 -1.426 2.689; C -0.153 -1.067 3.667; C 0.497 -1.956 0.829; C 0.481 -2.044 -0.586; C -0.826 -1.732 -1.025; H -2.653 -1.164 0.119; H -2.041 -0.663 2.719; H -1.737 -2.356 3.016; H 0.339 -0.137 3.376; H 0.610 -1.846 3.711; H -0.550 -0.940 4.675; H 1.356 -2.124 1.460; H 1.324 -2.283 -1.215; H -1.159 -1.691 -2.051"}}, {"species": "Ni(EtCp)", "name": "(ethylcyclopentadienyl)nickel", "formula": "C7H9Ni", "spin": "doublet", "⟨S²⟩_in_ωB97M-V": 0.755, "spins_tried": ["doublet", "quartet"], "electronic_energies_of_other_low_spins_over_this_one_kJ_per_mol": {"quartet": {"ωB97M-V": 57.6, "PBE0-D3(BJ)": 31.2, "r²SCAN-D4": 11.7, "ωB97M(2)": 62.7}}, "starts_relaxed": {"by the learned potential": 66, "by DFT, until clearly higher": 5}, "in_PBE0-D3(BJ)": {"bonds_to_the_centre": [{"ligand": "EtCp", "count": 1, "binds": "by 5 of its 5 possible donor atoms", "distances_Å": {"Ni–C": [2.119, 2.129, 2.145, 2.145, 2.15]}, "sum_of_those_bonds'_orders": 0.92, "ligand's_intrinsic_charge_e": -0.81}], "centre's_charge_e": {"intrinsic": 0.81, "Bader": 0.53}, "centre's_intrinsic_spin_population": 0.88, "dipole_moment_D": 2.17, "highest_filled_level_eV": -4.89, "orbital_gap_eV": 2.83, "zero_point_energy_kJ_per_mol": 364.9, "entropy_at_298_K_J_per_mol_K": 385, "strongest_harmonic_infrared_bands_[cm⁻¹,km/mol]": [[805, 59], [3027, 31], [3037, 31], [3109, 49], [3123, 34]], "atoms_Å": "Ni 0.000 0.000 0.000; C 0.450 0.691 -1.986; C 1.190 -0.491 -1.716; C 1.171 -1.749 -2.524; C 1.002 -3.015 -1.697; C 2.034 -0.219 -0.590; C 1.820 1.122 -0.174; C 0.812 1.673 -1.016; H -0.244 0.826 -2.802; H 2.101 -1.821 -3.099; H 0.365 -1.681 -3.259; H 1.016 -3.907 -2.327; H 1.801 -3.116 -0.960; H 0.052 -2.997 -1.156; H 2.752 -0.905 -0.164; H 2.335 1.634 0.623; H 0.431 2.682 -0.967"}}, {"species": "EtCp", "name": "ethylcyclopentadienyl radical", "formula": "C7H9", "smiles": "CCC1=CC=C[CH]1", "spin": "doublet", "⟨S²⟩_in_ωB97M-V": 0.765}], "run_times": ["search over shapes, conformers and spins, with the learned potential OrbMol-v2, 3 runs (16 to 33 atoms): 31 to 812 s each on 4 vCPUs (AMD EPYC).", "PBE0-D3(BJ) relaxations and vibrations, in the DFT code (33 atoms): 2,070 s on 16 vCPUs (AMD EPYC).", "single points in four functionals, with PBE0's charges and bond orders, in the DFT code, 3 runs (33 atoms): 392 to 1,256 s each on 16 vCPUs (AMD EPYC, Intel Xeon).", "PBE0-D3(BJ) relaxations and vibrations, in the DFT code, 2 runs (16 to 17 atoms): 40 to 934 s each on 8 vCPUs (AMD EPYC).", "single points in four functionals, with PBE0's charges and bond orders, in the DFT code, 5 runs (16 to 17 atoms): 56 to 895 s each on 8 vCPUs (AMD EPYC, Intel Xeon).", "PBE0-D3(BJ) single points of the two unrelaxed fragments, in the DFT code (17 atoms): 37 s on 8 vCPUs (AMD EPYC).", "ωB97M-V relaxation and vibrations, in the DFT code (33 atoms): 1,246 s on 32 vCPUs (Intel Xeon).", "ωB97M-V relaxation and vibrations, in the DFT code (17 atoms): 625 s on 16 vCPUs (AMD EPYC).", "ωB97M-V relaxation and vibrations, in the DFT code (16 atoms): 227 s on 8 vCPUs (AMD EPYC)."]}